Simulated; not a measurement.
{"formula": "HoCu4Al8", "space_group": "I4/mmm", "property": "orbital make-up of the electronic states", "method": {"name": "r²SCAN, with Löwdin's projections of the states", "program": "our DFT code", "known_error": "In our tests on 61 crystals, our DFT code and VASP agreed within 0.05 eV on a centre and 1 point on a share nine times in ten, but another choice of orbitals often changes a share by 10 to 60% of itself, and typically moves a centre by 0.1 eV, or by 0.3 for an early metal's d and 0.7 for a metal's p."}, "notes": ["Our DFT code projects the states on free atoms' orbitals, made orthogonal by Löwdin's method, and our own script averages over energy, so counts and shares are approximate.", "A shell's centre is the mean energy of the middle 80% of its filled states, over all its element's atoms, and its marks are the means around their 10% and 90% points. Its count includes its share of the bonds, so a formally empty shell has one too.", "Energies are from the Fermi level, and states are counted down to −12 eV, or −17 for Ho 5d and Al 3p. A shell may have gaps between its marks, so its centre is a mean and needn't be a level. Weight in a distant band can pull a mark far out, and the centre too.", "Densities of states are of both spins, and are converged to about 5%, except beside narrow peaks and in dips. Those at the Fermi level are averaged over about 0.1 eV, so beside a steep edge they take in its tail.", "The rest of the states lies in shells that aren't named, such as most elements' outer s, or in no orbital, as between the atoms. Most metals' empty p shells aren't projected on, so their neighbours' counts and shares take in part of that weight.", "The d shell of Ho is wide enough to take in part of the neighbours' states, so its weight in the filled states and at the Fermi level can be too high.", "The remaining notes are on the crystal's structure and ground state.", "Ho is calculated as trivalent, with its 4f electrons held in the core, so their moment and levels are left out. Its PAW file is pslibrary's, regenerated with an added f projector that was set by agreement with VASP."], "structure": {"cell": {"a": 8.729, "c": 5.083}, "sites": [["Ho", "2a", 0, 0, 0], ["Cu", "8f", 0.25, 0.25, 0.25], ["Al", "8i", 0.3481, 0, 0], ["Al", "8j", 0.2812, 0.5, 0]], "relaxed_in": "r²SCAN", "starting_structure": "a calculated one from the Materials Project"}, "values": {"filled_shells": {"Ho 5d": {"electrons_per_atom": 2.6, "centre_eV": -2.87, "lower_mark_eV": -6.9, "upper_mark_eV": -0.6}, "Cu 3d": {"electrons_per_atom": 9.7, "centre_eV": -4.43, "lower_mark_eV": -5.5, "upper_mark_eV": -3.3}, "Al 3p": {"electrons_per_atom": 2.3, "centre_eV": -4.47, "lower_mark_eV": -8.7, "upper_mark_eV": -1.2}}, "states_at_the_fermi_level_per_eV_per_atom": 0.25, "mean_states_per_eV_per_atom_in_ranges_from_the_fermi_level": {"−1.5 to 0 eV": 0.24, "−0.3 to 0 eV": 0.22, "0 to 0.3 eV": 0.23, "0 to 1.5 eV": 0.4}, "shares_at_the_fermi_level_percent": {"Al 3p": 44, "Ho 5d": 17, "Cu 3d": 8, "the rest": 30}, "states_at_the_fermi_level_per_eV_per_atom_of_its_element": {"Ho 5d": 0.56, "Cu 3d": 0.069, "Al 3p": 0.18}}, "ground_state": {"method": "r²SCAN", "program": "our DFT code", "energy_above_hull_meV_per_atom": 0, "magnetic_order_without_4f_moments": "none"}, "notes_on_the_results": {"notes": ["Within 1.5 eV of the Fermi level the density of states, per eV and atom and averaged over about 0.1 eV, is highest (0.51) at +1.05 eV. Within 1.5 eV of the Fermi level it is lowest (0.20) at −0.25 eV."]}, "run_times": {"this_property": ["Our DFT code, r²SCAN single point with density of states (13 atoms, 8×8×8 k-mesh, 15×15×15 k-mesh for the density of states): 23 s on 16 vCPUs (AMD EPYC)."]}}